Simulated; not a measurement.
{"what": "The least recoil energy that knocks AlF off a surface, as in sputtering and in the ion step of plasma atomic layer etching", "surface": "fluorinated α-Al₂O₃(0001), with 5.1 terminal F and 5.1 bridging F per nm²", "kick": "It's given to the group AlF, led by its Al, with ligands that it shared with its neighbours, along the outward normal. All its atoms get the same velocity, whereas a real collision usually hits one. Of a recoil of the Al alone, only 59% would be the motion of the group as a whole, so its threshold could be quite different.", "series": "Other records change the material, its ending, the modifier, its coverage, the kicked atoms or the angle.", "method": "Born–Oppenheimer molecular dynamics in plane-wave PAW DFT, with r²SCAN in VASP, a cutoff of 400 eV and no dipole correction. It has Γ alone, Gaussian smearing of 0.08 eV, whose free energy it follows, and the PAW files Al, F and O.", "search": "The kicked atoms are given one common velocity, and the rest start still, at 0 K. Velocity Verlet moves them on VASP's forces, with no thermostat and a time step that keeps each move under about 0.1 Å. As bonds stretch, the electrons are solved again from spin-polarised starts, and a lower state is taken. A trial near the threshold then goes back to about where that state became the lower. The energy that it still gains is added to the outward motion of the kicked atoms and their ligands. A trial ends once the leading atom has turned back, or has come clear, with whatever it carries, by 2.5 Å more than the covalent radii's sum and at least 4 Å, or by 0.8 Å less once it's over the whole slab and pulled by under 0.2 eV/Å. One that does neither in 1.6 ps or 700 steps, or that nears the slab's next image, counts as not leaving. One that is clear counts as leaving if it has energy to spare. That is its kinetic energy along the normal, less the binding that remains and the numerical drift of the total energy, of which a hot molecule, or one with atoms that weren't kicked, is charged only its rise's share. The binding comes from the slab and the fragment calculated apart, each neutral and as it stands. Kicks are tried until one that takes it off and one that doesn't lie within 6%. That assumes that a stronger kick never does less, which can fail where the atom runs into others or can take them with it. Where that seemed likely, a weaker kick was tried too.", "limits": "This is one site and one direction, and counts only the first flight. What leaves is taken to be neutral, and the electrons stay in their lowest state that was found. Their total spin is free to change, which a real flight may be too quick for, and would then cost more. There are no vibrations, which would spread the threshold, and no spin–orbit coupling, which would lower it for a heavy open-shell atom. It isn't the ion energy at which sputtering begins, since an ion passes on only part of its energy, and that has to be turned outwards.", "check_against_measurements": "Three thresholds in r²SCAN were checked against electron-beam damage. A threshold's largest part is the energy to free an atom, which was checked by 24 elements' cohesive energies, without zero-point or spin–orbit terms. In r²SCAN those are a mean of 0.36 eV (6%) off, and the differences between elements 0.51 eV (25%), of which 94% have the right sign. The three thresholds meet the marks that were set beforehand, and those differences miss theirs, of 20%. Neither check has a surface of this sort, so it's unchecked.", "slab": "Al₅₆F₂₈O₇₀, over 137 Å². The slab was cut from the bulk crystal, with 4 Al–O₃–Al layers, of which the lowest is held. Some of the top layer's O were each exchanged for two F, at places that were sought with the learned potential PET-MAD and ranked in r²SCAN+rVV10. Its back has the same ending, which is held too. Its lattice is r²SCAN+rVV10's, from our DFT code. Its free atoms were relaxed in r²SCAN in VASP, to a largest force of 0.04 eV/Å.", "threshold_in_r²SCAN": {"eV": 32.6, "between_eV": [32.06, 33.07], "found": "as the middle of those two kicks, to within 1.6%", "the_Al_leaves_just_above_it_as": "AlF₂"}, "the_kicked_atoms": {"about": "In r²SCAN, before the kick. Bonds are judged by distance, up to 1.25 times the covalent radii's sum, but none is counted between a compound's cations, and only one for an H on a non-metal. Bader's charges scatter by about 0.1 e between like atoms.", "kicked_mass_Da": 46.0, "depth_of_the_Al_under_the_highest_atom_Å": 3.24, "bonds_to_the_rest_Å": {"Al–O": [1.78, 1.8, 1.89, 1.93, 1.97], "F–Al": [1.87, 2.09]}, "bonds_within_the_group_Å": {"Al–F": [1.9]}, "in_the_way": "Going straight, a kicked Al would pass 1.55 Å from O 126. They're 1.78 Å apart at rest, and their covalent radii sum to 1.87. So it probably has to squeeze past, and the threshold may not be a measure of its bonds alone.", "Bader_charges_e": {"the_kicked_Al": 2.51, "the_whole_group": 1.59, "mean_of_the_atoms_that_hold_it": {"Al": 2.51, "O": -1.66}}, "the_slab's_gap_on_these_k_points_eV": 6.56}, "frozen_removal_energy": {"about": "The energy to take the kicked atoms far away with every atom frozen, theirs and the slab's, as single points on the r²SCAN structure. The slab and the free atoms are each neutral, and each the lowest that a few starting spins led to. The other methods start from r²SCAN's electronic states, and only rVV10 has long-range dispersion. Nothing relaxes, so it's more than a desorption energy.", "eV": {"r²SCAN": 14.45, "r²SCAN+rVV10": 14.73, "PBEsol": 13.74, "RPBE": 11.84, "HSE06": 14.34}, "the_methods": "agree that it costs energy", "spread_eV": 2.89, "spread_%_of_r²SCAN's": 20.0, "moments_in_r²SCAN_μB": {"free AlF": 0, "the slab that is left": 2.0}}, "trials_in_r²SCAN": [{"kick_eV": 20.52, "outcome": "the Al turned back", "after_fs": 160, "steps_calculated": 101, "highest_rise_of_the_group's_centre_Å": 4.88, "drift_of_the_total_energy_%_of_the_kick": 1.8}, {"kick_eV": 25.65, "outcome": "the Al turned back", "after_fs": 149, "steps_calculated": 111, "highest_rise_of_the_group's_centre_Å": 5.41, "drift_of_the_total_energy_%_of_the_kick": 1.5}, {"kick_eV": 32.06, "outcome": "the Al turned back", "after_fs": 174, "steps_calculated": 132, "highest_rise_of_the_group's_centre_Å": 6.14, "drift_of_the_total_energy_%_of_the_kick": 1.9}, {"kick_eV": 33.07, "outcome": "AlF₂ leaves", "after_fs": 176, "steps_calculated": 140, "highest_rise_of_the_group's_centre_Å": 7.35, "kinetic_energy_along_the_normal_eV": 0.68, "binding_that_remains_eV": 0.1, "spare_eV": 0.34, "gained_by_changes_of_spin_state_eV": 0.05, "drift_of_the_total_energy_%_of_the_kick": 1.3}, {"kick_eV": 34.12, "outcome": "AlF leaves", "after_fs": 126, "steps_calculated": 122, "highest_rise_of_the_group's_centre_Å": 7.91, "kinetic_energy_along_the_normal_eV": 2.93, "binding_that_remains_eV": 0.87, "spare_eV": 1.89, "gained_by_changes_of_spin_state_eV": 0.02, "drift_of_the_total_energy_%_of_the_kick": 0.7}, {"kick_eV": 49.69, "outcome": "AlF leaves", "after_fs": 56, "steps_calculated": 79, "highest_rise_of_the_group's_centre_Å": 6.58, "kinetic_energy_along_the_normal_eV": 26.81, "binding_that_remains_eV": 0.92, "spare_eV": 25.74, "gained_by_changes_of_spin_state_eV": 0.03, "drift_of_the_total_energy_%_of_the_kick": 0.3}], "the_slowest_flight_that_left": {"about": "In r²SCAN, after the kick of 33.07 eV. The rise, the kinetic energy and the pull are along the normal, for the centre of mass of the kicked atoms with any ligands that hung on them, less any that have broken away. Their moment is that within the PAW spheres, which hold only part of it.", "columns": ["fs", "rise_Å", "kinetic_energy_eV", "the_cell's_potential_energy_eV", "pull_back_eV_per_Å", "moment_μB"], "rows": [[4.61, 0.54, 30.45, 2.55, 7.59, 0.0], [9.43, 1.06, 26.65, 5.5, 6.83, 0.0], [13.72, 1.5, 23.51, 7.3, 7.34, 0.0], [19.09, 2.01, 20.14, 8.26, 5.52, 0.0], [24.79, 2.52, 17.7, 9.13, 4.5, 0.0], [31.21, 3.06, 15.16, 10.2, 5.15, 0.0], [37.67, 3.55, 12.44, 12.45, 5.92, 0.0], [44.59, 4.02, 9.58, 15.11, 6.23, 0.0], [53.11, 4.51, 6.63, 16.62, 5.66, 0.0], [64.49, 5.04, 3.99, 16.52, 4.59, 0.07], [78.71, 5.53, 2.07, 15.84, 2.88, 0.0], [97.52, 6.01, 1.08, 20.4, 1.65, 0.11], [124.87, 6.53, 1.0, 20.95, -0.58, 0.23], [152.17, 7.02, 0.47, 22.78, -0.09, 0.3]], "hardest_pull_eV_per_Å": 7.61, "at_a_rise_of_Å": 0.62, "as_AlF₂_comes_clear": {"angle_from_the_normal_deg": 59, "kinetic_energy_of_its_sideways_motion_eV": 1.9, "kinetic_energy_of_its_rotation_and_vibration_eV": 1.59, "kinetic_energy_of_the_slab_eV": 6.51, "largest_move_of_an_atom_of_the_slab_Å": 4.88}}, "tests_of_the_method": {"The frozen removal energy in r²SCAN on a shifted 2×2 mesh": {"eV": 14.45, "difference_eV": 0.0, "difference_%": 0.0}}, "structure": {"about": "In Å, with atoms counted from 0.", "cell": [[12.576, 0.0, 0.0], [-6.288, 10.891, 0.0], [0.0, 0.0, 25.1]], "symbols": ["F", "F", "F", "F", "F", "F", "F", "Al", "Al", "Al", "Al", "Al", "Al", "Al", "F", "F", "F", "F", "F", "F", "F", "O", "O", "O", "O", "O", "O", "O", "O", "O", "O", "O", "O", "O", "O", "Al", "Al", "Al", "Al", "Al", "Al", "Al", "Al", "Al", "Al", "Al", "Al", "Al", "Al", "O", "O", "O", "O", "O", "O", "O", "O", "O", "O", "O", "O", "O", "O", "O", "O", "O", "O", "O", "O", "O", "Al", "Al", "Al", "Al", "Al", "Al", "Al", "Al", "Al", "Al", "Al", "Al", "Al", "Al", "O", "O", "O", "O", "O", "O", "O", "O", "O", "O", "O", "O", "O", "O", "O", "O", "O", "O", "O", "O", "O", "Al", "Al", "Al", "Al", "Al", "Al", "Al", "Al", "Al", "Al", "Al", "Al", "Al", "Al", "O", "O", "O", "O", "O", "O", "O", "O", "O", "O", "O", "O", "O", "O", "F", "F", "F", "F", "F", "F", "F", "Al", "Al", "Al", "Al", "Al", "Al", "Al", "F", "F", "F", "F", "F", "F", "F"], "positions": [[6.331, 10.783, 2.0], [-0.848, 4.56, 2.0], [2.74, 7.672, 2.0], [-1.755, 9.225, 2.0], [3.639, 3.002, 2.001], [7.23, 6.113, 2.001], [8.126, 1.446, 2.001], [-1.766, 9.503, 3.603], [0.031, 0.167, 3.603], [3.624, 3.28, 3.603], [-0.867, 4.836, 3.604], [7.217, 6.391, 3.604], [2.726, 7.947, 3.604], [8.114, 1.724, 3.604], [6.639, 9.364, 4.318], [3.046, 6.253, 4.318], [-1.444, 7.808, 4.318], [-0.547, 3.14, 4.318], [7.538, 4.697, 4.318], [3.944, 1.584, 4.319], [8.436, 0.03, 4.319], [9.409, 2.628, 4.357], [1.325, 1.072, 4.357], [-0.472, 10.407, 4.357], [0.427, 5.74, 4.357], [-4.065, 7.296, 4.357], [4.918, 4.184, 4.357], [4.02, 8.852, 4.357], [-3.267, 9.957, 4.384], [-2.368, 5.29, 4.385], [11.106, 0.622, 4.385], [1.225, 8.402, 4.385], [2.123, 3.734, 4.385], [5.716, 6.846, 4.385], [6.614, 2.178, 4.385], [9.102, 4.145, 5.221], [1.017, 2.589, 5.221], [5.508, 1.033, 5.221], [0.118, 7.257, 5.221], [3.712, 10.369, 5.221], [-4.372, 8.813, 5.221], [4.61, 5.701, 5.221], [2.662, 0.47, 5.54], [10.747, 2.026, 5.539], [-2.727, 6.694, 5.54], [5.357, 8.249, 5.54], [1.764, 5.138, 5.539], [0.866, 9.805, 5.541], [6.255, 3.582, 5.54], [9.609, 0.9, 6.466], [-4.763, 10.234, 6.466], [4.22, 7.123, 6.466], [5.118, 2.456, 6.466], [8.711, 5.567, 6.466], [0.627, 4.011, 6.466], [-0.272, 8.679, 6.466], [6.984, 7.889, 6.467], [7.882, 3.222, 6.467], [4.289, 0.11, 6.467], [-0.202, 1.666, 6.466], [-1.101, 6.333, 6.467], [2.493, 9.445, 6.467], [3.391, 4.778, 6.467], [5.916, 5.194, 6.486], [10.407, 3.638, 6.486], [2.323, 2.082, 6.487], [5.017, 9.861, 6.487], [1.424, 6.75, 6.487], [6.814, 0.526, 6.487], [-3.067, 8.305, 6.486], [3.607, 3.122, 7.298], [0.015, 0.01, 7.298], [2.71, 7.789, 7.299], [7.201, 6.233, 7.298], [-1.782, 9.345, 7.298], [-0.884, 4.677, 7.298], [8.099, 1.566, 7.298], [8.969, 4.142, 7.817], [-4.505, 8.81, 7.818], [0.884, 2.587, 7.818], [4.477, 5.698, 7.818], [5.376, 1.031, 7.818], [-0.014, 7.254, 7.818], [3.579, 10.366, 7.818], [5.763, 6.738, 8.629], [-2.322, 5.182, 8.629], [11.152, 0.515, 8.629], [6.661, 2.071, 8.629], [1.271, 8.294, 8.629], [2.17, 3.627, 8.629], [-3.22, 9.85, 8.629], [6.559, 9.475, 8.652], [3.864, 1.696, 8.652], [7.458, 4.807, 8.651], [-0.627, 3.251, 8.652], [-1.525, 7.919, 8.652], [2.966, 6.363, 8.652], [8.356, 0.14, 8.652], [4.695, 4.041, 8.65], [1.102, 0.93, 8.65], [9.186, 2.486, 8.65], [-0.695, 10.265, 8.65], [3.797, 8.709, 8.65], [0.204, 5.597, 8.65], [8.288, 7.153, 8.649], [10.812, 2.126, 9.583], [-2.662, 6.794, 9.582], [2.728, 0.57, 9.583], [5.422, 8.349, 9.583], [0.931, 9.905, 9.583], [6.321, 3.682, 9.583], [1.829, 5.238, 9.583], [12.459, 0.006, 9.889], [2.577, 7.785, 9.89], [7.069, 6.229, 9.89], [-1.914, 9.341, 9.89], [-1.016, 4.673, 9.89], [3.476, 3.118, 9.889], [7.967, 1.562, 9.89], [5.059, 9.758, 10.734], [10.449, 3.535, 10.734], [2.365, 1.979, 10.734], [-3.025, 8.202, 10.734], [5.958, 5.091, 10.734], [6.856, 0.423, 10.734], [1.466, 6.647, 10.734], [-0.42, 1.524, 10.76], [6.766, 7.747, 10.76], [2.274, 9.303, 10.76], [-2.217, 10.859, 10.76], [-1.319, 6.192, 10.76], [3.173, 4.636, 10.759], [7.664, 3.08, 10.76], [8.635, 5.678, 10.8], [0.551, 4.122, 10.801], [9.534, 1.01, 10.8], [5.042, 2.566, 10.801], [-0.348, 8.789, 10.8], [-4.839, 10.345, 10.801], [4.144, 7.234, 10.8], [8.952, 3.986, 11.523], [-4.522, 8.653, 11.524], [3.562, 10.209, 11.523], [5.359, 0.874, 11.523], [0.867, 2.43, 11.524], [-0.031, 7.097, 11.523], [4.46, 5.542, 11.523], [8.935, 4.261, 13.13], [3.546, 10.483, 13.13], [0.851, 2.705, 13.13], [-0.047, 7.372, 13.13], [-4.54, 8.926, 13.131], [5.342, 1.148, 13.13], [4.444, 5.817, 13.13]], "held_atoms": [0, 1, 2, 3, 4, 5, 6, 7, 8, 9, 10, 11, 12, 13, 14, 15, 16, 17, 18, 19, 20, 21, 22, 23, 24, 25, 26, 27, 28, 29, 30, 31, 32, 33, 34, 35, 36, 37, 38, 39, 40, 41], "kicked_atoms": [112, 138], "direction_of_the_kick": [0, 0, 1], "moves_of_over_0.2_Å_by_the_end_of_the_trial_at_33.07_eV": {"Al 71": [0.08, -0.16, 0.39], "Al 78": [0.04, -0.2, -0.03], "Al 81": [-0.18, -0.09, 0.14], "O 89": [0.04, -0.1, 0.19], "O 90": [0.0, -0.17, 0.22], "O 92": [-0.11, -0.17, 0.4], "O 99": [0.01, 0.03, 0.21], "Al 105": [-0.02, 0.06, -0.44], "Al 107": [-0.22, -0.35, 0.2], "Al 108": [0.17, 0.19, 0.19], "Al 112": [-3.03, 2.31, 7.46], "Al 117": [-0.41, -0.41, 0.51], "Al 118": [-0.23, -0.11, -0.01], "O 119": [0.15, 0.22, 0.05], "O 120": [0.19, -0.33, -0.16], "O 121": [-0.18, -0.26, 0.7], "O 123": [0.05, -0.19, 0.08], "O 124": [-0.12, -0.16, 0.14], "O 126": [2.43, 0.68, 4.18], "O 127": [0.11, -0.15, 0.17], "O 128": [0.0, -0.14, 0.17], "O 129": [-0.15, -0.23, 0.21], "O 131": [0.07, -0.21, 0.09], "F 135": [-0.33, 0.02, 0.93], "F 136": [-0.27, -0.27, 0.4], "F 138": [-5.69, 3.96, 7.19], "F 139": [0.17, -0.03, 0.24], "Al 140": [0.31, -0.77, 0.12], "Al 141": [0.32, -1.37, 0.24], "Al 142": [0.01, 0.02, -0.44], "Al 143": [-0.13, -0.21, 0.23], "Al 144": [1.39, -0.29, 1.63], "Al 145": [0.04, -0.16, 0.15], "Al 146": [0.05, -0.18, 0.1], "F 147": [0.68, -1.31, 0.06], "F 148": [0.5, 1.83, 2.82], "F 149": [2.0, 0.97, 0.06], "F 150": [-0.22, -0.01, 0.1], "F 151": [0.7, -2.19, 0.13], "F 152": [-0.36, -0.11, 0.24], "F 153": [0.34, -0.46, 0.11]}}, "run_times": ["r²SCAN relaxation in VASP (154 atoms): 549 s on 32 vCPUs (AMD EPYC).", "single point in VASP (r²SCAN), 7 runs (151 to 154 atoms): 109 to 1,407 s each on 32 vCPUs (AMD EPYC, Intel Xeon).", "single points of a free atom or molecule in VASP, in several spin states (r²SCAN), 4 runs (2 to 3 atoms): 36 to 142 s each on 16 vCPUs (AMD EPYC, Intel Xeon).", "a leg of a r²SCAN trajectory in VASP, 22 runs (154 atoms): 1,260 to 5,167 s each on 32 vCPUs (AMD EPYC, Intel Xeon).", "single points in VASP (r²SCAN, r²SCAN+rVV10, PBEsol, RPBE), 2 runs (152 to 154 atoms): 212 to 594 s each on 32 vCPUs (AMD EPYC).", "single points of a free atom or molecule in VASP, in several spin states (r²SCAN, r²SCAN+rVV10, PBEsol, RPBE) (2 atoms): 59 s on 16 vCPUs (AMD EPYC).", "r²SCAN single point in VASP, with Bader's charges by critic2 (154 atoms): 154 s on 32 vCPUs (AMD EPYC).", "single points in VASP (r²SCAN, HSE06), 2 runs (152 to 154 atoms): 1,091 to 1,867 s each on 32 vCPUs (AMD EPYC).", "single points of a free atom or molecule in VASP, in several spin states (r²SCAN, HSE06) (2 atoms): 58 s on 16 vCPUs (Intel Xeon)."]}